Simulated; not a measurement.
{"formula": "FeP", "space_group": "Pnma", "property": "surface energy and work function", "of": {"face": "(0 1 1)", "termination": "P, with Fe at 0.73 Å beneath it as cut"}, "method": {"name": "r²SCAN on a slab", "program": "dft", "known_error": "In our r²SCAN tests on four faces of Fe and Ni, work functions were 0.25 to 1.0 eV too low, and Fe's mean surface energy matched measurement; other magnets' are untested."}, "notes": ["Those differ slightly, which adds to the error of any difference between the runs, and can by itself fail a check.", "The slab was started in the crystal's magnetic order, and no other was tried at the face.", "The surface stress is rough: in our test on one face of a metal, it went from 0.8 to 1.9 N/m with the mesh and the thickness.", "The moments are sizes, for each element's outermost atoms, however deep those lie. Each is within a sphere whose radius is about 0.4 of its atom's shortest bond, so a change in that bond at the face changes the value by that alone.", "The cut breaks 23.8 Fe–P (2.25 to 2.33 Å) and 6.0 Fe–Fe (2.78 Å) bonds per nm², besides 6.0 P–P (2.63 Å) contacts, for the two new faces together.", "The slab is bare and stoichiometric. A learned potential (PET-OMat) chose its cut and starting positions, from which r²SCAN relaxed it. A reconstruction may have been missed, and no other thickness was tried.", "The remaining notes are on the crystal's structure and ground state.", "r²SCAN can give a metal moments that are too large, or that the real one lacks, and can choose the wrong order."], "values": {"surface_energy_J_per_m2": 1.7, "work_function_eV": 5.18, "tensile_surface_stress_averaged_over_directions_N_per_m": 0.7, "outer_atoms_move_out_from_slab_middle_A": {"P": 0.03}, "moment_within_spheres_of_topmost_atoms_μB": {"Fe": 2.03}, "their_moment_within_spheres_in_the_crystal_μB": {"Fe": 1.17}}, "structure": {"cell": {"a": 5.164, "b": 3.058, "c": 5.742}, "sites": [["Fe", "4c", 0.0002, 0.25, 0.2022], ["P", "4c", 0.1924, 0.25, 0.5681]], "relaxed_in": "r²SCAN", "starting_structure": "a calculated one from the Materials Project", "slab": {"atoms": 32, "thickness_A": 10.8, "surface_cell": {"a": 5.16, "b": 6.51, "gamma": 90.0}}}, "ground_state": {"method": "r²SCAN", "program": "dft", "energy_above_hull_meV_per_atom": 0, "magnetic_order": "antiferromagnetic"}, "run_times": {"this_property": ["The learned potential PET-OMat, first guess at the structure, which DFT may not use (8 atoms): 9 s on 4 vCPUs (AMD EPYC).", "The learned potential PET-OMat, screening and relaxations of candidate slabs, 3 runs (at most 96 atoms): from 29 s (1 face) to 3.1 min (13 faces) on 16 vCPUs, summing to 4.1 min.", "r²SCAN relaxation in a fixed cell, 3 runs (spin-polarised, cell with vacuum): from 47 s (16 atoms, 84 k-points, 6 steps) to 2.1 min (32 atoms, 42 k-points, 7 steps) on 16 vCPUs (AMD EPYC), summing to 4.2 min.", "r²SCAN single point, 4 runs (spin-polarised): from 33 s (8 atoms, 2,376 k-points) to 2.9 min (32 atoms, 99 k-points, cell with vacuum) on 16 vCPUs (AMD EPYC), summing to 5.9 min.", "r²SCAN single point (8 atoms, 2,142 k-points, spin-polarised): 1.7 min on 4 vCPUs (AMD EPYC 9R45).", "r²SCAN single point (8 atoms, 2,475 k-points, spin-polarised): 4.6 min on 4 vCPUs (AMD EPYC 9R45).", "Together these used 4.2 vCPU-hours.", "These runs were for 3 cuts of its faces together."]}}